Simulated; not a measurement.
{"formula": "LaCo4Ga", "space_group": "P-6m2", "property": "optical response and colour of a metal", "method": {"name": "r²SCAN", "program": "dft", "known_error": "In our tests on 21 metals, its reflectance near 633 nm missed the measured one by 4 percentage points in the median, but by 19 to 28 in copper, TiN and AuAl₂, and in an earlier test by 38 in VN."}, "notes": ["The spectrum is that of independent particles, without local fields or spin–orbit coupling. The free electrons' damping isn't calculated, but taken as 0.1 eV. The transitions between bands are smeared by 0.1 eV, and their lifetimes, which would smooth peaks and dips, are left out.", "A reflectance is a flat surface's at normal incidence, and the colour is that of its mirror reflection in daylight. They and ε are means over polarisations. The film is free-standing and has that mean ε, and the sunlight is AM1.5G. The sphere is far smaller than the wavelength, and a value for a range is a mean over photon energy.", "These are the figures of the magnetic order that is given, and can change much with that order. The plasma energy and colour can be far off if the moments are false. r²SCAN misplaces the f levels of La, so the transitions from or to them are unreliable.", "The lowest plasmon is taken as the first energy at which ε₁ rises through zero with an ε₂ under 2, or under 5 if that zero is sharp. The strongest peak of energy loss can lie far higher. Over 8 eV ε₁ often grazes zero, so the plasmon can be many eV wide, and another zero could have counted. Its energy hasn't been tested against measurement.", "The remaining notes are on the crystal's structure and ground state.", "r²SCAN puts the magnetic metals Cr, Fe and Co too low in energy beside many of their compounds, so one that has been made can seem unstable, most of all where that element is among its competing phases.", "r²SCAN can give a metal moments that are too large, or that the real one lacks, and can choose the wrong order."], "values": {"unscreened_plasma_energy_of_free_electrons_eV": 3.93, "least_unscreened_plasma_energy_over_polarisations_eV": 3.37, "polarisation_of_plasmon_and_onset": "along c", "lowest_plasmon_eV": 13.77, "interband_onset_eV": null, "reflectance_percent": {"450 nm": 52, "550 nm": 56, "633 nm": 59, "650 nm": 60}, "permittivity_at_633_nm": {"ε1": -5.1, "ε2": 18}, "interband_ε2": {"0.5 eV": 88, "0.75 eV": 62, "1 eV": 45, "1.25 eV": 31, "1.5 eV": 25, "2 eV": 18, "3 eV": 12, "5 eV": 7.5}, "plasmonic_quality_−ε1/ε2_at_633_nm": 0.28, "colour_CIELAB": {"L*": 80, "a*": 1, "b*": 4, "C*": 4}, "sunlight_absorbed_by_an_opaque_piece_percent": 37, "daylight_through_a_10_nm_film_percent": 26, "width_of_hyperbolic_range_eV": 0.0, "absorption_of_a_small_sphere_in_water_um2_per_um3": {"400 to 700 nm": 18, "700 to 1350 nm": 4.9}, "mean_interband_ε2_from_800_to_2500_nm": 47}, "structure": {"cell": {"a": 5.223, "c": 3.856}, "sites": [["La", "1a", 0, 0, 0], ["Co", "1c", "1/3", "2/3", 0], ["Co", "3k", 0.495, 0.505, 0.5], ["Ga", "1e", "2/3", "1/3", 0]], "relaxed_in": "r²SCAN", "starting_structure": "a guess, made by putting other elements into another crystal's structure, and relaxing or resizing it with learned potentials"}, "ground_state": {"method": "r²SCAN", "program": "dft", "energy_above_hull_meV_per_atom": 160, "magnetic_order": "ferromagnetic"}, "notes_on_the_results": {"notes": ["The free electrons' plasma energy is 3.93 eV (3.4 across c and 4.9 along c). The plasmon is given for light polarised along c, where the crystal conducts best. With the transitions between bands, the lowest plasmon lies at 13.77 eV, where that polarisation's ε₁ rises through zero and ε₂, with the free electrons' part, is 1.1.", "For light polarised along c, the ε₂ of the transitions between bands is already over 1 at 0.3 eV, the lowest energy that is looked at, so no onset is given. A clear window, in which it stays under 1 just above the plasmon, is looked for only where the plasmon lies under 5 eV.", "At 633 nm, depending on the polarisation, it reflects 56% across c and 64% along c, a contrast of 8 points.", "The absorption of a small sphere of it in water has no strong, clear peak between 0.5 and 5 eV, but rises to 69 μm² per μm³ by 5 eV. The sphere's plasmon needs ε₁ near −3.5 and a small ε₂.", "The remaining notes are on the crystal's structure and ground state.", "Another structure of this formula, one built by analogy with a form of TbCo₄Ga, in space group P6/mmm, lies 64 meV per atom below the crystal."]}, "run_times": {"this_property": ["r²SCAN single point with independent-particle optics (6 atoms, 1,400 k-points, 111 bands, k·p interpolation between the k-points, spin-polarised): 5.4 min on 4 vCPUs (Intel Xeon)."]}}